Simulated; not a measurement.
{"formula": "V2Cu3Sb4", "space_group": "P6_3/mmc", "property": "Raman spectrum", "method": {"name": "harmonic modes at Γ, from force constants by displacements in r²SCAN", "program": "The DFT code, with our own scripts for the modes and their symmetries", "known_error": "In our tests on 8 metals, half of 23 measured Raman lines were met within 2.1%, but three were 13 to 15% off."}, "notes": ["Only a few kinds of bond are examined in naming a mode's motion, so it may also stretch others.", "The lines' areas aren't calculated.", "The magnetic order has less symmetry than the atoms, and the modes are averaged over its domains, so any splitting that it causes is left out.", "Scattering by magnons is left out.", "The k-points can move a metal's low modes far: in our tests a denser mesh raised one by half in one metal, and made a large imaginary one real in another.", "The values leave out spin–orbit coupling.", "The remaining notes are on the crystal's structure and ground state.", "r²SCAN can give a metal moments that are too large, or that the real one lacks, and can choose the wrong order."], "caution": "Some of these results are doubtful; see the notes after them.", "values": {"lines_allowed_by_symmetry": 6, "strongest_line_cm-1": null, "strongest_line_percent_of_area": null, "strongest_line_efficiency_1e-9_per_cm_per_sr": null, "total_efficiency_1e-9_per_cm_per_sr": null, "lines": [{"frequency_cm-1": 92, "symmetry": "E2g", "kinetic_energy_and_motion": "Sb 100%"}, {"frequency_cm-1": 94, "symmetry": "E1g", "kinetic_energy_and_motion": "Sb 100%"}, {"frequency_cm-1": 113, "symmetry": "E2g", "kinetic_energy_and_motion": "Sb 99%"}, {"frequency_cm-1": 157, "symmetry": "E2g", "kinetic_energy_and_motion": "Sb 83%, V 17%"}, {"frequency_cm-1": 187, "symmetry": "A1g", "kinetic_energy_and_motion": "Sb 100%; stretches V–Sb"}, {"frequency_cm-1": 293, "symmetry": "E2g", "kinetic_energy_and_motion": "V 81%, Sb 19%; stretches V–Sb"}], "optical_modes_by_where_symmetry_allows_them": {"Raman": "A1g + E1g + 4E2g", "infrared": "5A2u + 7E1u", "neither Raman nor infrared": "A1u + A2g + 3B1g + 2B1u + 4B2u + 5E2u"}}, "structure": {"cell": {"a": 8.548, "c": 5.295}, "sites": [["V", "2a", 0, 0, 0], ["V", "2c", "1/3", "2/3", 0.25], ["Cu", "6g", 0.5, 0, 0], ["Sb", "2d", "1/3", "2/3", 0.75], ["Sb", "6h", 0.1568, 0.3136, 0.25]], "relaxed_in": "r²SCAN", "starting_structure": "a calculated one from the Materials Project"}, "ground_state": {"method": "r²SCAN", "program": "dft", "energy_above_hull_meV_per_atom": 37, "magnetic_order": "antiferromagnetic"}, "notes_on_the_results": {"notes": ["In r²SCAN the crystal has no gap, so any laser would be in resonance.", "A separate calculation of its harmonic spectrum, by frozen waves, found no imaginary mode at its own wavevectors."]}, "run_times": {"this_property": ["r²SCAN finite-difference Γ-point phonons with their ground state (18 atoms, 360 k-points, spin-polarised): 78 min on 16 vCPUs (AMD EPYC)."]}}